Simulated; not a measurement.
{"formula": "Ca4Mg3Au", "space_group": "P4/mmm", "property": "orbital make-up of the electronic states", "method": {"name": "r²SCAN, with Löwdin's projections of the states", "program": "our DFT code", "known_error": "In our tests on 61 crystals, our DFT code and VASP agreed within 0.05 eV on a centre and 1 point on a share nine times in ten, but another choice of orbitals often changes a share by 10 to 60% of itself, and typically moves a centre by 0.1 eV, or by 0.3 for an early metal's d and 0.7 for a metal's p."}, "notes": ["Our DFT code projects the states on free atoms' orbitals, made orthogonal by Löwdin's method, and our own script averages over energy, so counts and shares are approximate.", "A shell's centre is the mean energy of the middle 80% of its filled states, over all its element's atoms, and its marks are the means around their 10% and 90% points. Its count includes its share of the bonds, so a formally empty shell has one too.", "Energies are from the Fermi level, and states are counted down to −12 eV. A shell may have gaps between its marks, so its centre is a mean and needn't be a level. Weight in a distant band can pull a mark far out, and the centre too.", "Densities of states are of both spins, and are converged to about 5%, except beside narrow peaks and in dips. Those at the Fermi level are averaged over about 0.1 eV, so beside a steep edge they take in its tail.", "The empty d shell of Ca is projected on for the shares, and not for the counts.", "The d shell of Ca is wide enough to take in part of the neighbours' states, so its weight at the Fermi level can be too high.", "These states are calculated without spin–orbit coupling, which would split Au 5d."], "caution": "Some of these results are doubtful; see the notes after them.", "structure": {"cell": {"a": 3.74, "c": 16.612}, "sites": [["Ca", "2g", 0, 0, 0.1316], ["Ca", "2g", 0, 0, 0.3979], ["Mg", "1c", 0.5, 0.5, 0], ["Mg", "2h", 0.5, 0.5, 0.2624], ["Au", "1d", 0.5, 0.5, 0.5]], "relaxed_in": "r²SCAN", "starting_structure": "a calculated one from the Alexandria database"}, "values": {"filled_shells": {"Au 5d": {"electrons_per_atom": 9.9, "centre_eV": -4.61, "lower_mark_eV": -5.0, "upper_mark_eV": -4.1}}, "states_at_the_fermi_level_per_eV_per_atom": 0.76, "mean_states_per_eV_per_atom_in_ranges_from_the_fermi_level": {"−1.5 to 0 eV": 0.54, "−0.3 to 0 eV": 0.85, "0 to 0.3 eV": 0.7, "0 to 1.5 eV": 0.6}, "shares_at_the_fermi_level_percent": {"Ca 3d": 53, "Au 5d": 1, "the rest": 46}, "states_at_the_fermi_level_per_eV_per_atom_of_its_element": {"Ca 3d": 0.81, "Au 5d": 0.048}}, "ground_state": {"method": "r²SCAN", "program": "our DFT code", "energy_above_hull_meV_per_atom": 67, "magnetic_order": "none"}, "notes_on_the_results": {"notes": ["Within 1.5 eV of the Fermi level the density of states, per eV and atom and averaged over about 0.1 eV, is highest (0.90) at −0.20 eV. Within 1.5 eV of the Fermi level it is lowest (0.33) at the lower end of that range.", "The rest of the states lies in shells that aren't named, such as most elements' outer s, or in no orbital, as between the atoms. At the Fermi level it is so large that the named shells are a poor description. Most metals' empty p shells aren't projected on, so their neighbours' counts and shares take in part of that weight."]}, "run_times": {"this_property": ["Our DFT code, r²SCAN single point with density of states, 2 runs (8 atoms, 300 k-points, 1,296-point k-mesh for the density of states): 14 to 15 s each on 16 vCPUs (AMD EPYC).", "Of these, the runs added for the analysis of the shells (methods run: r²SCAN) used 3.7 vCPU-minutes.", "Of these, the runs added for the analysis of the Fermi level (methods run: r²SCAN) used 4.0 vCPU-minutes.", "A calculation may also rest on runs that weren't added for it."]}}